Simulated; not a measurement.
{"formula": "ScPuF6", "space_group": "Fm-3m", "property": "refractive index and optical absorption", "method": {"name": "r²SCAN by independent particles, moved to HSE06's gap, without excitons, local fields, phonons or spin–orbit coupling", "program": "dft", "known_error": "We have no test on magnets, and in our tests on 54 other crystals with direct gaps over 1.2 eV, it missed the refractive index measured below the gap by 3% on average."}, "notes": ["Spin–orbit coupling, which is left out, splits a partly filled f shell, and may change the gap and this spectrum markedly.", "The onsets share the error of HSE06's gap. We have no test on such magnets, and in our tests on four magnetic dioxides of actinides HSE06 missed the measured gap by 0.3 eV on average.", "The remaining notes are on the crystal's structure and ground state.", "A partly filled 5f shell has several states in r²SCAN, and a calculation can end in one that is up to 0.1 eV per atom above the lowest, with another gap and another ranking of the magnetic orders.", "r²SCAN puts the filled 5f levels of plutonium too high and the empty ones too low, so the real gap may be much wider than r²SCAN's, as it was by 1.5 to 2 eV in our tests of three dioxides.", "With spin–orbit coupling a gap in r²SCAN is usually too narrow, so it needn't be nearer the real one than the gap without.", "r²SCAN can choose the wrong magnetic order, or give one to a crystal that really has none."], "caution": "Some of these results are doubtful; see the notes after them.", "structure": {"cell": {"a": 8.624}, "sites": [["Sc", "4a", 0, 0, 0], ["Pu", "4b", 0.5, 0.5, 0.5], ["F", "24e", 0.234, 0, 0]], "relaxed_in": "r²SCAN", "starting_structure": "a calculated one from the Alexandria database"}, "values": {"refractive_index_at_long_wavelengths": 1.41, "electronic_permittivity": 2.0, "refractive_index_at_589_nm": 1.42, "abbe_number": 65, "onset_of_direct_absorption_at_1_per_μm_eV": 4.31, "onset_above_band_gap_eV": 0.31, "onset_of_direct_absorption_at_10_per_μm_eV": 5.97, "direct_absorption_at_589_nm_per_μm": 0, "efficiency_of_an_ideal_solar_cell_0.5_μm_thick_by_direct_absorption_percent": 0.0}, "ground_state": {"method": "r²SCAN", "program": "dft", "energy_above_hull_meV_per_atom": 98, "magnetic_order": "ferromagnetic", "kind_of_order_is_decided_in_this_method": false}, "notes_on_the_results": {"notes": ["Every transition is moved up by 2.69 eV, which makes the least direct gap 4.01 eV, as in HSE06. That is also its band gap, to within 0.02 eV.", "The transition across r²SCAN's least direct gap, at L, is forbidden or nearly so: its Kane energy 2|p|²/m is under 0.01 eV. No transition at that point up to 3.0 eV higher has a mean Kane energy of 1 eV.", "Direct absorption that is under 1 per μm, but can still matter in a thick piece, begins at the least direct gap of 4.01 eV.", "Some polarisation reaches 1 per μm at 4.30 eV, but from 4.38 to 5.62 eV none does, and only at 5.67 eV do they all. In between, the strongest absorption falls back to 0.00 per μm, at 5.17 eV.", "Up to 11 eV, the mean ε₂, smoothed by 0.1 eV, has peaks of 0.46 at 6.0 eV and 0.83 at 7.7 eV.", "The shift exceeds the gap that it corrects, so the strength of the absorption near the edge is uncertain. Where that absorption is strong, the index is uncertain too, even at long wavelengths. In a magnet one shift for all transitions is crude, and those within an ion's own shell, which colour many such crystals, are missing. Its magnetic order, with its orbitals, has less symmetry than the given structure, and so adds to any difference between polarisations. Domains, or warmth, would average that part out. With Pu, spin–orbit coupling could lower the edge by anything from almost nothing to about 1.2 eV, and no value from this spectrum is corrected for that. If p, d or f levels of Pu form a band edge, spin–orbit coupling mixes them, which can brighten a weak or forbidden transition, though not one that parity forbids, and can shrink the spread between polarisations. r²SCAN misplaces the f levels of Pu, so the transitions from or to them are unreliable.", "The order of its spins splits polarisations that the given structure makes alike, so the spread of the onsets is unsure, and the birefringence may owe something to that order.", "A weaker band lies below the main absorption, and the onset at 1 per μm may be either's.", "The remaining notes are on the crystal's structure and ground state.", "The ground state's moments on plutonium are the spins alone, without the orbital moments that spin–orbit coupling brings. The real moments on plutonium, and their order, may be quite different, or they may vanish.", "The magnetic order is undecided, since the lowest states are too close to rank with confidence.", "A distortion to a lower symmetry strains the crystal by up to 0.5% and shifts atoms by up to 0.02 Å, which is averaged out in the structure that is given."]}, "run_times": {"this_property": ["HSE06 single point with band energies, 2 runs (8 atoms, 75 k-points, bands at 6 k-points, spin-polarised): 2.2 to 2.7 min each on 16 vCPUs (Intel Xeon).", "PBEsol+U single point, 2 runs (8 atoms, 16 k-points, spin-polarised): 6 s each on 4 vCPUs (Intel Xeon).", "PBEsol+U search for the lowest filling of the orbitals (8 atoms, 16 k-points, spin-polarised, light settings): 24 s on 4 vCPUs (Intel Xeon).", "r²SCAN single point with independent-particle optics, 2 runs (8 atoms, 6×6×6 k-mesh, spin-polarised): 36 s (1 k-point for the optics, 29 empty bands) and 3.5 min (49 empty bands, k·p interpolation between the k-points) on 4 vCPUs (Intel Xeon).", "Together these used 98 vCPU-minutes."]}}